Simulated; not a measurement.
{"formula": "Sr10CoFe4Mo5O30", "space_group": "P-1", "property": "relaxed structure and formation energy", "method": {"name": "r²SCAN+U (U = 2.3 eV on Co, 2.5 eV on Fe and 2.7 eV on Mo)", "program": "dft", "known_error": "On oxides and halides with a U in our tests, it missed measured formation enthalpies by 0.03 eV per atom and volumes by 1% on average. Its competing phases and elements may have used any of our builds. Put on one zero, their energies agreed within 0.13 meV per atom in nine of ten, but about one magnetic run in fifty ended in another state."}, "notes": ["A learned potential took the relaxation's first steps, and DFT finished it. No distortion of lower symmetry was looked for, except any that an order of spins or orbitals brings, so the crystal may be unstable against one.", "The hull is built from a list of measured and predicted phases of these elements, in the same method. Most of those were relaxed by a learned potential and then loosely by DFT, which in a few left the potential's cell as it was.", "The energies of the metals with a U, and of O₂, F₂ and Cl₂, each have a shift that is fitted to measured formation enthalpies.", "A label such as Sr1 counts that element's sites, in the structure's order.", "Our list of phases has no other structure of this formula, so none was compared.", "The relaxed crystal is itself among the listed phases, one from the Materials Project.", "In our tests on oxides, the gap in r²SCAN with a U missed measured ones by 0.5 eV on average, and was about as often too wide as too narrow.", "r²SCAN+U can choose the wrong magnetic order, or give one to a crystal that really has none."], "caution": "Some of these results are doubtful; see the notes after them.", "values": {"formation_energy_eV_per_atom": -2.537, "energy_above_hull_meV_per_atom": 12, "band_gap_eV": 0.67, "density_g_per_cm3": 5.64, "volume_Å3_per_atom": 12.47, "magnetic_order": "antiferromagnetic", "kind_of_order_is_decided_in_this_method": true, "net_moment_μB_per_formula_unit": 0.0, "dimensions_of_bonding": 3, "is_polar": false, "nearest_neighbours_Å": {"Mo–O": 1.89, "Fe–O": 2.04, "Co–O": 2.06, "Sr–O": 2.57}, "neighbours": {"Sr1, Sr2, Sr3, Sr4 and Sr5": "12 O at 2.57 to 3.10 Å [distorted SrO₁₂ cuboctahedron]", "Co": "6 O (2 at 2.06, 2 at 2.08 and 2 at 2.10 Å) [CoO₆ octahedron]", "Fe1 and Fe2": "6 O at 2.04 to 2.12 Å [FeO₆ octahedron]", "Mo1, Mo2 and Mo3": "6 O at 1.89 to 1.94 Å [MoO₆ octahedron]", "O1, O2, O5, O7, O11, O12, O13 and O14": "1 Mo at 1.89 to 1.94 Å, 1 Fe at 2.04 to 2.09 Å (Mo–O–Fe 159 to 162°) and 4 Sr (2 at 2.57 to 2.62 and 2 at 3.03 to 3.10 Å)", "O3": "1 Mo at 1.93 Å, 1 Co at 2.10 Å (Mo–O–Co 178°) and 4 Sr at 2.73 to 2.81 Å", "O4, O9, O10 and O15": "1 Mo at 1.91 to 1.94 Å, 1 Fe at 2.10 to 2.12 Å (Mo–O–Fe 178 to 179°) and 4 Sr at 2.73 to 2.83 Å", "O6 and O8": "1 Mo at 1.90 to 1.93 Å, 1 Co at 2.06 to 2.08 Å (Mo–O–Co 161 to 162°) and 4 Sr (2 at 2.57 to 2.61 and 2 at 3.02 to 3.04 Å)"}, "shortest_distances_of_other_pairs_Å": {"Sr–Co": 3.41, "Sr–Mo": 3.41, "Sr–Fe": 3.42, "Sr–Sr": 3.9, "Fe–Mo": 3.92, "Co–Mo": 3.93}, "lowest_mixture_of_other_formulas": [{"formula": "Sr2FeMoO6", "space_group": "P2_1/c", "share_of_atoms": 0.4, "formation_energy_eV_per_atom": -2.558, "structure_is_from": "our own calculations"}, {"formula": "SrMoO4", "space_group": "I4_1/a", "share_of_atoms": 0.36, "formation_energy_eV_per_atom": -2.678, "structure_is_from": "the Materials Project"}, {"formula": "Sr3Fe2O6", "space_group": "I4/mmm", "share_of_atoms": 0.22, "formation_energy_eV_per_atom": -2.55, "structure_is_from": "the Materials Project"}, {"formula": "Co", "share_of_atoms": 0.02}], "energy_above_that_mixture_meV_per_atom": 12}, "structure": {"cell": {"a": 7.866, "b": 9.668, "c": 9.802, "alpha": 81.57, "beta": 66.35, "gamma": 65.97}, "sites": [["Sr", "2i", 0.0492, 0.101, 0.2981], ["Sr", "2i", 0.1463, 0.2998, 0.9016], ["Sr", "2i", 0.2506, 0.5008, 0.5005], ["Sr", "2i", 0.3504, 0.6993, 0.0978], ["Sr", "2i", 0.4469, 0.8991, 0.7023], ["Co", "1a", 0, 0, 0], ["Fe", "2i", 0.1997, 0.3994, 0.2017], ["Fe", "2i", 0.4008, 0.8008, 0.3986], ["Mo", "1d", 0.5, 0, 0], ["Mo", "2i", 0.0998, 0.1992, 0.5998], ["Mo", "2i", 0.2997, 0.5995, 0.7997], ["O", "2i", 0.0045, 0.6062, 0.3048], ["O", "2i", 0.0338, 0.635, 0.8178], ["O", "2i", 0.0539, 0.1066, 0.7926], ["O", "2i", 0.144, 0.2959, 0.4114], ["O", "2i", 0.1691, 0.7681, 0.3793], ["O", "2i", 0.1965, 0.7934, 0.8953], ["O", "2i", 0.1985, 0.0099, 0.5056], ["O", "2i", 0.2373, 0.0306, 0.0172], ["O", "2i", 0.2532, 0.5072, -0.0075], ["O", "2i", 0.3455, 0.6961, 0.6078], ["O", "2i", 0.3669, 0.1662, 0.5827], ["O", "2i", 0.3944, 0.1946, 0.0978], ["O", "2i", 0.3963, 0.4084, 0.7068], ["O", "2i", 0.435, 0.4335, 0.2205], ["O", "2i", 0.4546, 0.9052, 0.1901]], "relaxed_in": "r²SCAN+U (U = 2.3 eV on Co, 2.5 eV on Fe and 2.7 eV on Mo)", "before_relaxation": {"source": "a calculated one from the Materials Project", "space_group": "P-1", "cell": {"a": 7.978, "b": 9.737, "c": 9.845, "alpha": 81.41, "beta": 66.14, "gamma": 65.88}, "sites": [["Sr", "2i", 0.0458, 0.103, 0.3003], ["Sr", "2i", 0.1474, 0.3041, 0.9018], ["Sr", "2i", 0.2558, 0.4993, 0.4993], ["Sr", "2i", 0.3534, 0.6952, 0.0989], ["Sr", "2i", 0.4486, 0.8974, 0.6994], ["Co", "1a", 0, 0, 0], ["Fe", "2i", 0.1997, 0.4026, 0.1987], ["Fe", "2i", 0.4008, 0.8004, 0.3972], ["Mo", "1d", 0.5, 0, 0], ["Mo", "2i", 0.1008, 0.1977, 0.5992], ["Mo", "2i", 0.2999, 0.6009, 0.7976], ["O", "2i", 0.0112, 0.603, 0.3047], ["O", "2i", 0.0255, 0.6296, 0.8127], ["O", "2i", 0.052, 0.1047, 0.7919], ["O", "2i", 0.149, 0.298, 0.4041], ["O", "2i", 0.1611, 0.7727, 0.3862], ["O", "2i", 0.1878, 0.7928, 0.8976], ["O", "2i", 0.2118, 0.0072, 0.5011], ["O", "2i", 0.2376, 0.0269, 0.0134], ["O", "2i", 0.2493, 0.4996, 0.0018], ["O", "2i", 0.351, 0.6997, 0.6012], ["O", "2i", 0.3604, 0.1731, 0.5869], ["O", "2i", 0.387, 0.1956, 0.0997], ["O", "2i", 0.4116, 0.4058, 0.706], ["O", "2i", 0.426, 0.4267, 0.2154], ["O", "2i", 0.4524, 0.9038, 0.1912]]}}, "notes_on_the_results": {"notes": ["Through their 12 O, Sr1, Sr2, Sr4 and Sr5 each share faces with 6 Sr, 1 Co, 3 Fe and 4 Mo, and corners with 12 Sr. Through its 12 O, Sr3 shares faces with 6 Sr, 4 Fe and 4 Mo, and corners with 12 Sr. Through its 6 O, Co shares faces with 8 Sr, and corners with 6 Mo. Through its 6 O, each Fe shares faces with 8 Sr, and corners with 6 Mo. Through its 6 O, Mo1 shares faces with 8 Sr, and corners with 2 Co and 4 Fe. Through their 6 O, Mo2 and Mo3 each share faces with 8 Sr, and corners with 1 Co and 5 Fe.", "The formation energy is relative to fcc Sr (ferromagnetic in r²SCAN, unlike the real metal; the moments lower that metal by about 8 meV per Sr atom), Co's fitted energy, Fe's fitted energy, Mo's fitted energy and O₂'s fitted energy.", "By learned potentials' estimate, a mixture with Sr₂₀CoFe₉Mo₁₀O₆₀ (from the Materials Project, space group P-1), which is not calculated here, lies about 4 meV per atom below the lowest calculated mixture of competing phases. That is too little for an estimate to count, so the energy above the hull may be too low. The estimate rests on a structure that a learned potential relaxed, and DFT didn't.", "The lowest calculated mixture of competing phases rests on the fitted energy of Co, with which that metal's compounds are usually off by 0.1 eV for each of its atoms, and seldom by over 0.3. Alloys and other metal-rich compounds of Co are left out in r²SCAN+U, and one of them might lower the mixture.", "Occupations of the d shells' natural orbitals, out of 1 for each spin, with U = 2.3 eV on Co and 2.5 eV on Fe and 2.7 eV on Mo: Co, majority 1.00, 0.99 × 4 and minority 0.98, 0.97, 0.13, 0.12, 0.06; Fe1, majority 1.00 × 2, 0.99 × 2, 0.98 and minority 0.84, 0.14, 0.10, 0.05 × 2; Fe2, majority 1.00 × 2, 0.99 × 2, 0.98 and minority 0.84, 0.14, 0.11, 0.06, 0.05; Mo1, majority 0.47, 0.41, 0.40, 0.39, 0.37 and minority 0.42 × 2, 0.38, 0.37, 0.35. Other sites are left out.", "The electrons with a U may settle in several states, and this is the lowest that a search found in this cell.", "Whether the band gap is direct is left open, since the calculated cell, of 100 atoms, is nearly 10 copies of a smaller one, whose bands it folds together."]}, "run_times": {"relaxation_and_ground_state": ["The learned potential PET-OMat, first guess at the structure, which DFT may not use (50 atoms): 16 s on 4 vCPUs (AMD EPYC).", "r²SCAN+U single point, 18 runs: from 1.8 min (50 atoms, 3×3×3 k-mesh, spin-polarised) to 8.5 min (50 atoms, 36 k-points, spin-polarised, light settings) on 4 vCPUs, summing to 54 min.", "r²SCAN+U single point, 29 runs (spin-polarised): from 44 s (50 atoms, 48 k-points, light settings) to 5.8 min (50 atoms, 96 k-points) on 16 vCPUs, summing to 83 min.", "r²SCAN+U single point, 7 runs (spin-polarised): from 7 s (100 atoms, 18 k-points, light settings) to 13 s (50 atoms, 80 k-points) on one H100 GPU, summing to 55 s.", "r²SCAN+U search for the lowest filling of the orbitals, with its SCF unconverged (50 atoms, 8 k-points, spin-polarised, light settings): 20 min on 4 vCPUs (Intel Xeon Platinum 8124M).", "r²SCAN+U relaxation, 2 runs (50 atoms, 36 k-points, spin-polarised): 2.8 min (6 steps) and 3.3 min (7 steps) on 16 vCPUs.", "r²SCAN+U search for the lowest filling of the orbitals (100 atoms, 4 k-points, spin-polarised, light settings): 6.2 min on 4 vCPUs (Intel Xeon 6975P-C).", "r²SCAN+U single point with band energies, 2 runs (100 atoms, 40 k-points, spin-polarised): 4.0 min (bands at 44 k-points) and 7.3 min (bands at 81 k-points) on 16 vCPUs.", "Together these used 32 vCPU-hours and 55 s of an H100."]}}